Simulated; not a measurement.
{"material": "amorphous Si₈₃Mg₁₇ oxynitride with 67% N", "nominal_atomic_percent": {"Mg": 7.17, "N": 38.74, "O": 19.08, "Si": 35.01}, "how_its_cells_were_made": "The learned potential PET-MAD-S 1.6 cooled 6 melts of about 98 atoms (starting temperature 3600 to 4300 K) at 79 to 96 K/ps, with its pressure corrected to DFT's, to 45% of their starting temperature, and then to 300 K in a few ps. VASP, in r²SCAN+rVV10 without spin, then relaxed each glass's atoms and volume at 0 K. Springs kept the hot anions from pairing. So fast a quench leaves more disorder than a real glass has, and the composition may really crystallise or unmix.", "cell": "Number 4 of 6. One cell's values scatter about the glass's.", "atoms_in_the_cell": {"Mg": 7, "N": 38, "O": 18, "Si": 34}, "structure": {"method": "A learned potential's quench, last relaxed in r²SCAN+rVV10 by our DFT code.", "cubic_cell_side_angstrom": 10.278, "positions_angstrom": {"Mg": [[1.67, 2.67, 2.78], [1.72, 1.94, 6.86], [3.99, 8.56, 5.28], [1.6, 5.21, 5.69], [1.65, 7.14, 0.36], [3.88, 8.9, 2.12], [3.63, 6.77, 8.23]], "N": [[7.46, 4.48, 8.86], [6.71, 6.23, 2.83], [10.23, 9.39, 3.97], [4.09, 0.59, 9.5], [1.01, 6.0, 1.84], [7.74, 7.5, 9.77], [2.44, 9.09, 0.59], [8.48, 2.46, 4.53], [0.96, 1.97, 4.64], [6.51, 1.98, 10.05], [0.63, 8.1, 6.51], [1.67, 5.76, 7.69], [5.89, 7.59, 4.61], [3.67, 6.93, 2.95], [0.26, 7.56, 9.29], [6.01, 10.27, 8.04], [6.24, 9.49, 0.62], [7.06, 5.51, 6.18], [3.9, 1.63, 6.77], [8.35, 0.45, 6.54], [5.69, 1.17, 2.28], [0.87, 0.39, 7.75], [3.17, 9.24, 7.67], [9.16, 2.06, 9.23], [7.66, 8.92, 2.88], [8.64, 5.35, 0.88], [10.05, 3.1, 1.78], [7.19, 3.37, 2.2], [4.59, 3.64, 1.15], [3.1, 5.56, 9.9], [5.91, 6.04, 0.21], [8.44, 0.85, 2.21], [8.83, 7.1, 4.74], [2.29, 4.48, 3.65], [8.71, 9.72, 8.72], [7.16, 2.72, 7.14], [4.54, 8.02, 9.58], [9.98, 9.21, 1.09]], "O": [[3.92, 2.33, 3.89], [5.04, 4.3, 7.67], [0.79, 3.94, 9.85], [9.05, 4.9, 3.19], [3.2, 3.95, 5.92], [9.94, 4.55, 5.47], [9.3, 6.18, 7.28], [2.14, 9.85, 5.32], [4.3, 9.89, 3.82], [1.34, 6.87, 4.4], [1.65, 0.47, 2.6], [4.6, 6.96, 6.61], [7.09, 8.13, 6.92], [4.97, 4.83, 4.23], [6.13, 1.17, 4.99], [2.65, 3.31, 8.27], [1.1, 1.3, 0.28], [10.04, 2.49, 6.9]], "Si": [[0.39, 6.91, 7.78], [0.05, 2.55, 0.09], [5.0, 1.08, 3.82], [7.5, 9.6, 7.52], [3.68, 3.88, 4.33], [8.56, 2.47, 2.75], [4.52, 5.05, 0.35], [1.18, 10.13, 1.03], [3.92, 3.22, 7.23], [9.53, 0.85, 7.88], [6.16, 7.03, 6.21], [3.45, 9.28, 9.52], [7.63, 2.74, 8.93], [6.07, 7.82, 10.19], [9.22, 8.5, 9.79], [5.16, 6.32, 3.57], [2.13, 6.07, 3.08], [7.57, 5.78, 9.95], [10.01, 4.94, 1.8], [7.67, 4.99, 2.27], [6.67, 4.33, 7.35], [5.91, 2.63, 1.31], [9.92, 2.84, 5.34], [1.6, 9.45, 6.94], [1.98, 4.65, 8.97], [4.33, 0.39, 7.77], [7.41, 7.52, 3.76], [0.08, 7.92, 4.88], [9.21, 9.62, 2.57], [8.76, 5.74, 5.84], [7.47, 1.7, 5.77], [1.15, 0.33, 4.21], [5.8, 0.45, 9.71], [6.93, 10.26, 1.99]]}}, "density": {"method": "The volume that VASP's r²SCAN+rVV10 gave after the learned potential's quench.", "known_error": "It was 4% from the measured density (root mean square) in 45 oxide glasses and dense films.", "g_per_cm3": 2.98}, "thermal_conductivity": {"method": "Calculated by the harmonic theory of Allen and Feldman, in r²SCAN+rVV10 without spin, by our plane-wave PAW DFT code. That relaxed the cell's atoms again at its volume, to 0.003 eV/Å, and found its force constants by perturbation theory, at 500 eV and Γ. They were interpolated to 4×4×4 wavevectors, with the long-ranged forces of the Born charges. A mode's diffusivity sums its couplings to the others by the heat flux, and we gave that sum's delta function a Gaussian's standard deviation of 1.7 meV, which is four spacings of the lower half of the modes. The modes have Bose–Einstein statistics, and the structure is frozen at every temperature. Anharmonicity, the long free paths of sound waves, any electrons' heat and a film's interfaces are left out.", "known_error": "It usually reads low, and it failed its check on films. For about 55 bulk oxide glasses at room temperature, it gave a median 0.8 of the measured value, and 0.65 to 1.1 for eight in ten. About a quarter of those were measured as diffusivities, which we multiplied by our own heat capacities. For 19 oxide and nitride films the median was 0.8 too, but that range was 0.5 to 1.6, and it predicted the changes between one laboratory's films no better than assuming none. In–Zn and In–Ga–Zn oxides read 0.45 to 0.75, and no oxide of Hf or Zr could be checked. Other temperatures are nearly unchecked, and the cold values can be much lower still, as Si₃N₄'s was at 100 K.", "cautions": ["Some of these results are doubtful; see the notes after them."], "at_300_k_w_per_m_k": 1.29, "along_x_y_and_z_at_300_k_w_per_m_k": [1.29, 1.42, 1.17], "by_temperature_w_per_m_k": {"100 K": 0.504, "150 K": 0.794, "200 K": 1.01, "250 K": 1.17, "300 K": 1.29, "400 K": 1.46, "500 K": 1.55, "600 K": 1.62}, "notes_on_the_results": {"cautions": ["In this cell, halving or doubling the Gaussian changes the value at 100 K by 13%."]}}, "dielectric_response": {"method": "Perturbation theory in r²SCAN+rVV10 by our DFT code, on a shifted 2×2×2 mesh, with the ions' part from the harmonic modes at Γ. One soft mode can dominate that part in a cell.", "known_error": "These weren't themselves checked against measurements. In 356 oxide cells both constants were a median 2% above those of a method in VASP, whose static constant erred by about 25% against measured oxides. That one was 1.6 to 1.8 times too high for five of nine films with much La or Zr, and only 0.4 to 0.6 of the four highest measured constants, those of Nb₂O₅, SrTa₂O₆, LaLuO₃ and a bismuth borate.", "electronic_dielectric_constant": 3.63, "static_dielectric_constant": 11.0, "mean_born_charges_e": {"Mg": 2.14, "N": -2.33, "O": -2.01, "Si": 3.22}}, "run_times": ["r²SCAN+rVV10 relaxation, perturbation theory with a field and Allen–Feldman sums in our DFT code (97 atoms): 410 s on 16 vCPUs (AMD EPYC)."]}